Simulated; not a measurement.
{"formula": "SiC", "space_group": "P6_3mc", "property": "point defect", "of": {"defect": "W on C's site", "site": ["C", "2b", "1/3", "2/3", 0.4381]}, "method": {"name": "r²SCAN supercell at one k-point, searched from several starting structures in PBEsol, corrected for its size, and set against HSE06's band edges, with the energies of the states that are stable or nearly so from a larger supercell of 184 atoms", "program": "VASP 6.6.1, with our DFT code for the band edges and the permittivity, and pydefect 0.10.1 for the correction", "known_error": "Twenty-nine levels of Ti to Cu, nearly all in tetrahedral semiconductors, were 0.2 eV from measured ones on average, but both in gaps of over 3.5 eV were 0.8 too high; formation energies were 0.5 eV off for Schottky and Frenkel pairs, nearly all in halides, and a like calculation of neutral oxygen vacancies was 0.8 eV off; those tests had no larger supercell and no 4d or 5d guest."}, "notes": ["Where W has a partly filled d or f shell, its levels are less sure, since r²SCAN misplaces such a shell.", "Spin–orbit coupling is left out, though it is strong in the 5d shell of W, so any level or spin that involves that shell is less sure.", "The remaining notes are on the crystal's structure and ground state.", "A crystal with this formula and space group has been made, but this one began from another, predicted structure, and needn't have the same arrangement of atoms.", "The gap in r²SCAN is typically 20 to 30% too narrow, by our tests."], "caution": "Some of these results are doubtful; see the notes after them.", "values": {"host_band_gap_eV": 3.14, "stable_charges": [3, 2, 1, 0, -1], "further_charges_may_be_stable": true, "transition_levels": [{"charges": "+3/+2", "above_valence_band_eV": 0.72, "below_conduction_band_eV": 2.42}, {"charges": "+2/+1", "above_valence_band_eV": 1.31, "below_conduction_band_eV": 1.83}, {"charges": "+1/0", "above_valence_band_eV": 1.88, "below_conduction_band_eV": 1.26}, {"charges": "0/-1", "above_valence_band_eV": 3.0, "below_conduction_band_eV": 0.14}], "formation_energy_with_fermi_level_at_valence_band_top_eV": {"+3": 5.57, "+2": 6.29, "+1": 7.6, "0": 9.48, "-1": 12.48, "-2": 15.81}, "formation_energy_with_fermi_level_in_mid_gap_eV": 9.17, "growth_for_these_energies": {"favours_the_defect": "most", "chemical_potentials_from_elements_at_0_K_eV": {"W": -0.15, "C": -0.21}, "in_equilibrium_with": ["solid WC from the Materials Project", "solid WSi₂ from the Materials Project"]}, "unpaired_electrons": {"+3": 1, "+2": 0, "+1": 1, "0": 0, "-1": 1}, "capture_of_a_carrier": {"charge_before": 2, "captures": "electron", "zero_phonon_line_eV": 1.83, "relaxation_energy_eV": 0.78, "mean_phonon_energy_meV": 36, "huang_rhys_factor": 21.4, "classical_barrier_to_nonradiative_capture_eV": 0.36, "emission_peak_if_radiative_eV": 1.05, "emission_width_at_300_K_eV": 0.51}}, "measured": ["Measured on SiC (4H, P63mc): defect level below the conduction band 1.45 eV (for W, deep donor (+/0), approximate optical photoionization threshold, photo-induced absorption threshold)."], "structure": {"cell": {"a": 3.078, "c": 10.076}, "sites": [["Si", "2a", 0, 0, 0], ["Si", "2b", "1/3", "2/3", 0.2501], ["C", "2a", 0, 0, 0.1874], ["C", "2b", "1/3", "2/3", 0.4381]], "relaxed_in": "r²SCAN", "starting_structure": "a calculated one from the Alexandria database"}, "ground_state": {"method": "r²SCAN", "program": "our DFT code", "energy_above_hull_meV_per_atom": 0, "magnetic_order": "none"}, "notes_on_the_results": {"notes": ["Charges from +3 to −2 were calculated, in a supercell of 96 atoms whose images lie 10.1 Å apart. There, at one mean-value k-point, away from Γ, VASP relaxed 52 defect structures with PBEsol, and then, with r²SCAN, the best at each charge that the defect held. A relaxation stops, often at its first step in the second functional, once it is predicted to gain under 4 meV more in the first or 8 meV in the second, and that gain is counted. One that runs out of steps may have up to 50 meV left. The size correction (after Kumagai and Oba) uses a static permittivity of 9.8 to 10.4 by axis. Each of two sites of C had its own search through the charges. The numbers here are for the site C2, on which the defect costs least in r²SCAN, to within 0.05 eV, at a charge of 0.", "Aligned by the mean electrostatic potential, HSE06's valence-band top lies 0.49 eV below r²SCAN's, and its conduction-band bottom 0.04 eV above r²SCAN's, whose gap is 2.61 eV with the supercell's settings. Unless it is said below, a deep level stays put while those edges move, so its depth changes by that edge's shift.", "With r²SCAN, VASP also relaxed the states that are stable or nearly so in a larger supercell, of 184 atoms whose images lie 13.0 Å apart, and corrected them likewise. That changed their energies by −0.05 eV at +3, +0.01 eV at +2, −0.02 eV at +1, +0.06 eV at 0, +0.05 eV at −1 and +0.03 eV at −2. The results include those changes, while the structures, the relaxation that follows a capture and any other state's energy are the first cell's. Counting from the valence-band top, the first cell alone gave (+3/+2) at 0.66 eV; (+2/+1) at 1.34 eV; (+1/0) at 1.80 eV; (0/−1) at 3.01 eV.", "At a charge of +2, it has 6 Si at 2.22 to 2.69 Å and 4 C at 2.22 to 2.41 Å, where C had 4 Si at 1.89 Å (of which 1 Si is now 3.32 Å away), and lies 1.5 Å off the site. At a charge of +1, with one unpaired electron and 81% of the atoms' spin on one W, it has 5 Si at 2.23 to 2.70 Å and 4 C at 2.33 to 2.55 Å, where C had 4 Si at 1.89 Å (of which 1 Si is now 2.76 Å away), and lies 1.1 Å off the site. At a charge of +3, with one unpaired electron and 75% of the atoms' spin on one W, it has 4 C at 2.17 to 2.40 Å and 5 Si at 2.25 to 2.47 Å, where C had 4 Si at 1.89 Å (of which 1 Si is now 3.46 Å away), and lies 1.6 Å off the site. At a charge of 0, it has 4 Si at 2.22 to 2.65 Å and 4 C at 2.35 to 2.60 Å, where C had 4 Si at 1.89 Å, and lies 1.1 Å off the site. At a charge of −1, with one unpaired electron and 39% of the atoms' spin on one Si and one W, it has 6 Si at 2.25 to 2.69 Å and 4 C at 2.37 to 2.54 Å, where C had 4 Si at 1.89 Å, and lies 1.1 Å off the site.", "At a charge of +2 the defect can capture an electron from the conduction-band bottom, which frees 1.83 eV. The atoms then move, by 5.6 amu^½ Å in mass-weighted distance, and give 0.78 eV to phonons, so the emission peaks at 1.05 eV. Of that relaxation, 0.08 eV is the correction for the cell's size, mostly for the ions' polarisation beyond it. The motion and its forces are only those within the cell. By the forces that set off that motion, the phonons' mean energy is 36 meV, and so the Huang–Rhys factor is 21. That makes the band 0.40 eV wide at half its height in the cold, and 0.51 eV at 300 K. The two states' parabolas cross 0.36 eV up, which is the classical barrier to capture without light. Any error in HSE06's gap passes into these energies. Stiff modes rule the phonons' mean energy, so the Huang–Rhys factor is a lower bound. This isn't the light of a transition within W's own d or f shells, which wasn't calculated. In our tests in GaN, this method's emission peaks were 0.15 to 0.9 eV too low.", "The levels on the other site are only for information, and are from r²SCAN's energies in the first supercell, counted from HSE06's valence-band top. On C1 it costs 0.14 eV less in mid-gap, and has (+2/+1) at 1.47 eV; (+1/0) at 2.09 eV; (0/−1) at 2.89 eV.", "The supercell's shape and volume were held, and the strain around this W reaches its images, so the formation energies may be too high or too low.", "The size correction reaches 1.8 eV in the first supercell, so the energy at a charge of +3 is less sure. No charge more positive than +3 was calculated, though it may reach one, so a level may be missing, and the formation energy too high. Each charge's spin was chosen at a k-point that splits degenerate levels, and in PBEsol unless another came close there, so a higher one may be the true one. Only the nearest neighbours are listed, so longer bonds may be left out. An element's sites are numbered in the order in which the structure lists them. HSE06 often makes so wide a gap too narrow, by a few tenths of an eV or, in the widest, by over 2 eV, so levels may lie further from one edge or both than is given, and one just inside the true gap may be missed. The edges' error also passes into the formation energies of charged states, and of those with a shallow or localised carrier.", "The functionals r²SCAN, HSE06 and DD-RSH-CAM agree that this defect can turn positive (a donor level) or negative (an acceptor level), and that it is stable at a charge of +3, +2, +1, 0 and −1. A level counts here however deep it is, and needn't dope the crystal. Further charges may be stable in each. Of the levels that can be compared, (+3/+2) differs most: r²SCAN, HSE06 and DD-RSH-CAM put it 23%, 18% and 21% of the way up their gaps, and differ by 5% of the gap. These results aren't independent: each hybrid starts from r²SCAN's structures and spins and tries no other charge, and r²SCAN takes HSE06's band edges.", "Across a series of dopants on C's site in this crystal, r²SCAN, HSE06 and DD-RSH-CAM mostly agree on the trend of the levels that all three give as values. Among 26 dopants, 612 pairs of those levels have the same charges and lie at least 5% of the gap apart in some functional, and all three put 551 of these pairs in the same order. That leaves out any level that one of them doesn't settle, on which they may agree less. On whether a dopant can turn positive, negative, both or neither anywhere in the gap, they agree for 20 of the 24 whose stable charges all three give."]}, "run_times": {"this_property": ["Our DFT code, r²SCAN single point (8 atoms, 192 k-points): 10 s on 4 vCPUs (Intel Xeon).", "Our DFT code, HSE06 single point with band energies (8 atoms, 192 k-points, bands at 2 k-points): 10 s on 16 vCPUs (Intel Xeon).", "Our DFT code, r²SCAN single point with band energies (8 atoms, 300 k-points, bands at 4 k-points): 7 s on 4 vCPUs (Intel Xeon).", "Our DFT code, r²SCAN DFPT Γ-point phonons, permittivity and Born charges with their ground state (8 atoms, 192 k-points, further k-points of its own for the field's response): 13 s on 16 vCPUs (Intel Xeon).", "pydefect, finite-size charge corrections, 55 runs: 2 to 3 s each on 4 vCPUs, summing to 1.9 min.", "Its runs, timed or not, include those on the perfect crystal, and any on an element, but not those behind its hull of competing phases."]}}